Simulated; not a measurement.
{"formula": "HfZrTiRh", "space_group": "Imm2", "property": "orbital make-up of the electronic states", "method": {"name": "r²SCAN, with Löwdin's projections of the states", "program": "our DFT code", "known_error": "In our tests on 61 crystals, our DFT code and VASP agreed within 0.05 eV on a centre and 1 point on a share nine times in ten, but another choice of orbitals often changes a share by 10 to 60% of itself, and typically moves a centre by 0.1 eV, or by 0.3 for an early metal's d and 0.7 for a metal's p."}, "notes": ["Our DFT code projects the states on free atoms' orbitals, made orthogonal by Löwdin's method, and our own script averages over energy, so counts and shares are approximate.", "A shell's centre is the mean energy of the middle 80% of its filled states, over all its element's atoms, and its marks are the means around their 10% and 90% points. Its count includes its share of the bonds, so a formally empty shell has one too.", "Energies are from the Fermi level, and states are counted down to −12 eV, or −17 for Hf 5d, Zr 4d and Ti 3d. A shell may have gaps between its marks, so its centre is a mean and needn't be a level. Weight in a distant band can pull a mark far out, and the centre too.", "Densities of states are of both spins, and are converged to about 5%, except beside narrow peaks and in dips. Those at the Fermi level are averaged over about 0.1 eV, so beside a steep edge they take in its tail.", "The rest of the states lies in shells that aren't named, such as most elements' outer s, or in no orbital, as between the atoms. Most metals' empty p shells aren't projected on, so their neighbours' counts and shares take in part of that weight.", "These states are calculated without spin–orbit coupling, which would split Hf 5d.", "The remaining notes are on the crystal's structure and ground state.", "r²SCAN can give a metal moments that are too large, or that the real one lacks, and can choose the wrong order."], "caution": "The crystal's structure or ground state is in some doubt; see the notes after the results.", "values": {"filled_shells": {"Hf 5d": {"electrons_per_atom": 2.9, "centre_eV": -2.19, "lower_mark_eV": -4.0, "upper_mark_eV": -0.5}, "Zr 4d": {"electrons_per_atom": 3.2, "centre_eV": -1.76, "lower_mark_eV": -3.8, "upper_mark_eV": -0.3}, "Ti 3d": {"electrons_per_atom": 2.9, "centre_eV": -1.35, "lower_mark_eV": -3.4, "upper_mark_eV": -0.3}, "Rh 4d": {"electrons_per_atom": 8.3, "centre_eV": -3.17, "lower_mark_eV": -4.1, "upper_mark_eV": -1.8}}, "states_at_the_fermi_level_per_eV_per_atom": 0.77, "mean_states_per_eV_per_atom_in_ranges_from_the_fermi_level": {"−1.5 to 0 eV": 0.94, "−0.3 to 0 eV": 0.88, "0 to 0.3 eV": 0.84, "0 to 1.5 eV": 1.05}, "shares_at_the_fermi_level_percent": {"Ti 3d": 28, "Zr 4d": 26, "Hf 5d": 17, "Rh 4d": 11, "the rest": 18}, "states_at_the_fermi_level_per_eV_per_atom_of_its_element": {"Hf 5d": 0.52, "Zr 4d": 0.8, "Ti 3d": 0.86, "Rh 4d": 0.35}}, "structure": {"cell": {"a": 3.309, "b": 4.559, "c": 9.751}, "sites": [["Hf", "2a", 0, 0, 0], ["Zr", "2b", 0, 0.5, 0.2338], ["Ti", "2b", 0, 0.5, 0.7669], ["Rh", "2a", 0, 0, 0.4937]], "relaxed_in": "r²SCAN", "starting_structure": "a calculated one from the Alexandria database"}, "ground_state": {"method": "r²SCAN", "program": "our DFT code", "energy_above_hull_meV_per_atom": 65, "magnetic_order": "antiferromagnetic"}, "notes_on_the_results": {"notes": ["Within 1.5 eV of the Fermi level the density of states, per eV and atom and averaged over about 0.1 eV, is highest (1.60) at +0.90 eV. Within 1.5 eV of the Fermi level it is lowest (0.62) at +0.40 eV.", "The remaining notes are on the crystal's structure and ground state.", "In its magnetic order, a distortion strains the crystal by up to 0.4%, which is averaged out in the structure that is given."]}, "run_times": {"this_property": ["Our DFT code, r²SCAN single point with density of states (8 atoms, 486 k-points, 2,816-point k-mesh for the density of states, spin-polarised): 99 s on 16 vCPUs (AMD EPYC)."]}}